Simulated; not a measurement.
{"formula": "Y6AsP2Se3", "space_group": "C2/m", "property": "Bader charges", "method": {"name": "r²SCAN, with Bader's analysis of the density", "program": "our DFT code", "known_error": "In our tests on over 100 crystals, our DFT code's and VASP's mean charges of an element differed by 0.01 e in the median, and by about 0.3 e at most, in perchlorates, where our DFT code's match a calculation with all the electrons."}, "notes": ["A Bader charge is not an oxidation state: in a salt it's usually smaller, and in an alloy it also counts how the atoms share the space.", "Our own script averages the atoms' charges, and gives any maximum of the density on a bond between two like atoms of a non-metal or metalloid to those atoms.", "Electrons between the atoms, as in an electride, count as an atom's unless the density has a maximum there."], "structure": {"cell": {"a": 17.79, "b": 4.045, "c": 8.174, "beta": 104.02}, "sites": [["Y", "4i", 0.1653, 0, 0.0997], ["Y", "4i", 0.1722, 0, 0.5715], ["Y", "4i", 0.494, 0, 0.7541], ["As", "2a", 0, 0, 0], ["P", "4i", 0.3331, 0, 0.6659], ["Se", "2c", 0, 0, 0.5], ["Se", "4i", 0.3345, 0, 0.1663]], "relaxed_in": "r²SCAN", "starting_structure": "a calculated one from the Alexandria database"}, "values": {"mean_charges_e": {"Y": 1.78, "As": -1.96, "P": -2.08, "Se": -1.52}, "mean_basin_volumes_Å3": {"Y": 15.6, "As": 32.5, "P": 30.9, "Se": 32.4}}, "ground_state": {"method": "r²SCAN", "program": "our DFT code", "energy_above_hull_meV_per_atom": 0, "magnetic_order": "none"}, "run_times": {"this_property": ["Our DFT code, r²SCAN single point with Bader charges (12 atoms, 288 k-points): 17 s on 16 vCPUs (AMD EPYC)."]}}